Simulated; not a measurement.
{"formula": "AcFeTeO6", "space_group": "P-31c", "property": "magnetic ground state among collinear orders", "method": {"name": "r²SCAN+U (U = 2.5 eV on Fe)", "program": "dft", "known_error": "On oxides and halides with a U in our tests, it told rightly whether a magnet has a net moment or is an antiferromagnet in 158 of 184, missed measured ordered moments by 0.3 μB on average, and gave an order to 10 of 11 that really have none."}, "notes": ["The moments are spins alone, and a site's is that within a sphere whose radius is about 0.4 of its atom's shortest bond.", "The values with spin–orbit coupling rest on a further run, with no atom moved and the spins started along c. All the others leave it out.", "In our tests on oxides, the gap in r²SCAN with a U missed measured ones by 0.5 eV on average, and was about as often too wide as too narrow.", "The nearest spins form triangles, whose three spins can't all be opposed. So a non-collinear order, which this search leaves out, may be lower."], "caution": "Some of these results are doubtful; see the notes after them.", "values": {"magnetic_order": "antiferromagnetic", "kind_of_order_is_decided_in_this_method": true, "net_moment_μB_per_formula_unit": 0.0, "site_moments_μB": {"Fe": [4.02, -4.02], "O": [0.09, -0.09]}, "with_spin_orbit": {"sizes_of_spin_moments_μB": {"Fe": 4.02}}, "without_it_on_the_same_k_points": {"sizes_of_spin_moments_μB": {"Fe": 4.02}}, "list_of_orders": [{"order": "the ground state's order (spins opposed in 2/3 of the Fe–Fe pairs at 5.25 Å and 1/3 at 6.17 Å)", "energy_meV_per_magnetic_atom": -3.6}, {"order": "spins opposed in 2/3 of the Fe–Fe pairs at 5.25 Å and half at 6.17 Å", "energy_meV_per_magnetic_atom": -3.3}, {"order": "spins opposed in 2/3 of the Fe–Fe pairs at 5.25 Å and 2/3 at 6.17 Å", "energy_meV_per_magnetic_atom": -3.0}, {"order": "spins opposed in none of the Fe–Fe pairs at 5.25 Å and all at 6.17 Å", "energy_meV_per_magnetic_atom": -0.6}, {"order": "parallel spins", "energy_meV_per_magnetic_atom": 0}]}, "structure": {"cell": {"a": 5.25, "c": 10.739}, "sites": [["Fe", "2c", "1/3", "2/3", 0.25], ["Ac", "2b", 0, 0, 0], ["Te", "2d", "2/3", "1/3", 0.25], ["O", "12i", 0.0143, 0.3852, 0.6477]], "relaxed_in": "r²SCAN+U (U = 2.5 eV on Fe)", "starting_structure": "a guess, made by putting other elements into another crystal's structure, and relaxing or resizing it with learned potentials"}, "ground_state": {"method": "r²SCAN+U", "program": "dft", "energy_above_hull_meV_per_atom": 0}, "notes_on_the_results": {"notes": ["By their coarse meshes of k-points, the list's energies can be several meV off.", "Spins are opposed in 2/3 of the Fe–Fe pairs at 5.25 Å and in 1/3 at 6.17 Å. The spins form (100) layers 1.5 to 3.0 Å apart, two up and two down.", "This is the lowest state found from seven collinear starts. The list's distances and energies, per Fe, are from rougher runs with fewer k-points, on the structure relaxed from parallel spins. With the full k-points, and relaxed only where that promised a gain, this state lies 3.5 meV per Fe below parallel spins. Relaxing this order promised next to no gain, so its structure is the one to which the parallel start relaxed. The list leaves out further states, from −0.3 up."]}}